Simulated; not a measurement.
{"film": "IrSi", "face": "IrSi(011)", "precursor": "IrCp(CO)2", "co_reactants": ["SiCl4", "H2"], "abbreviations": {"CpH": "cyclopentadiene, C5H6", "Cp": "cyclopentadienyl, C5H5"}, "about": "A calculated cycle of thermal atomic layer deposition (ALD), in growth on one face of the film itself, so it says nothing of nucleation on another material. Its values are calculated, and use a measurement only where they say so. The precursor and the process may never have been tried, and volatility wasn't calculated. * marks an adsorbed species, (g) a gas and (s) a solid. Formulas show which atoms are joined, and no multiple bonds.", "caveat": "In rev-vdW-DF2's tests of this slab with Cl, CO and an adatom, a finer k-mesh than the energies' moved an energy of adsorption by up to 0.03 eV (1.6%), and more held layers by 0.07 eV (4.1%), where the percentages are of those energies' mean size.", "series": ["Thermal ALD on IrSi(011) with SiCl4 and then H2, in which the metal's precursor changes", "Thermal ALD on IrSi(011) from IrCp(CO)2, in which the co-reactant changes", "Thermal ALD from IrCp(CO)2 and SiCl4 and then H2, in which the film or its face changes"], "conditions": "IrCp(CO)2 at 10 Pa for 2 s, then SiCl4 at 100 Pa for 10 s, then H2 at 100 Pa for 10 s, each followed by 5 s in vacuum.", "method": {"slab": "The slab was cut from the crystal at rev-vdW-DF2's lattice (a = 5.556, b = 3.295, c = 6.265 Å), and is 7.4 Å thick, with its lowest 50% of atoms held and Si outermost. In rev-vdW-DF2 it had the lowest surface energy, by only 1 to 3%, of 38 endings of 9 low-index faces that aren't polar, each in its smallest cell, at chemical potentials midway between those of the film's equilibria with its two neighbouring solids.", "dft": "Plane-wave PAW DFT in our DFT code. Each adsorbed fragment and each step was calculated alone on a slab about 11 to 14 Å wide. Learned potentials proposed poses and paths, and rev-vdW-DF2 gave the structures and the adsorbates' harmonic vibrations. r²SCAN+rVV10, optB88-vdW and RPBE are single points on those. optB88-vdW is close kin to rev-vdW-DF2, so their agreement shows little. RPBE has no dispersion, and can leave a molecule unbound on those structures, which acts as a false barrier to its landing, so its kinetics means little for bulky precursors.", "network": "The steps were listed by rule: the loss of each ligand, the scissions of small fragments, chosen transfers of H and of ligands, and the ways to volatile products. A step outside that list may be faster. A metal complex or silane that any of our cycles doses is taken only in the pose in which it lands, even where a step makes it on the face. Some have a form that is lower by 0.2 to about 2 eV, so such a step can be far too slow. A larger ligand breaks down only by the one or two routes that a rough search with the learned potential PET-MAD found easiest, and takes H in one order. That choice matters: for one Ru precursor, adding other cycles' carbon fragments cut the growth 7 to 600 times, and the precursor's own deposition thousands of times.", "rates": "Harmonic transition-state theory, on the adsorbates' own modes less a saddle's lowest, with those under 50 cm⁻¹ raised to that, and ideal gases with their full entropy. There's no tunnelling, and equivalent paths count once. Diffusion and a molecule's landing in its adsorbed state are assumed to have no barrier. An atom joins or leaves a solid, with no barrier, as a bare adatom. On a flat face a lone one usually lies well above the solid, so the last ligand may leave more easily at a real step or island. A metal atom can also do so with one of the face's O, as at a kink, and in a further run with one halogen. Either can give etching, which may or may not be real. Where DFT's layers of a compound film's own elements, or of Al or Zn, gather into islands, atoms also pass straight between those and the solids, which can speed etching as well as growth, though a step's values are a lone adatom's. Other atoms first have to leave theirs.", "simulation": "Our own mean-field rate equations, with 15 sites a nm² and nothing fitted to measurements, ran from the clean face for up to 100 cycles. Residues can go on building up for thousands, so even a growth that isn't marked as still changing may later fall, or stop. By-products never return, one with a metal, Si or B but no C or H leaves no faster than its vapour pressure in that functional allows (where it isn't also a reactant, and the calculated solids and 100 Pa of O2 can make it up; RPBE's is often many powers of ten above the others', and can give false etching), and the face keeps its structure. In a cycle, residues stay on top and block the face, and a solid that their chemical potentials favour is only noted. The precursor was also run by itself, on the steps that all its cycles on this face share, and once more with its metal's carbides, nitrides, oxides and phosphides free to grow and one atomic layer of the film within reach. Any carbon of its own can also become graphite, with no barrier, in a third such run, and in no other. In those three its own O, and its N except on a nitride, are crowded as its other fragments are. No other solid has a surface of its own, so the model can miss the growth of an oxide that ends a real window. The cycles ended sooner only where they repeated exactly, or were very slow to integrate. Any others are marked as still changing if their deposit varied by over 5% plus 0.005 atoms a nm² in the last 30, unless they swing. A swing's mean can depend on the time steps. The metal and each calculated compound of the film's two elements can grow, with no barrier to nucleation or to mixing, though a bare metal atom reaches a compound only through its pure solid, and one atomic layer of the earlier film can react in each cycle, or in the whole of a reactant's run by itself. Many windows rest on that depth. Si or B that nothing takes up stays adsorbed, so its dose limits itself by assumption. Bare foreign adatoms that are under 1e-20 a site name no solid, unless the face also holds islands of them, or bare carbon chains. A gas whose solids weren't calculated is assumed to have another halide's vapour pressure: IrCl3 takes IrI3's. In rev-vdW-DF2 at 300 °C, 37 pairs of one metal's like chlorides, bromides and iodides, of which at least one was under 100 Pa, differed by a mean 0.8 powers of ten (6% of the free energy of vaporisation), and Mo's and Rh's fluorides by up to 4.", "crowding": "A fragment's binding weakens as in DFT's layers of it, or of one with the same two or more atoms other than H, and steeply beyond the densest, which a small cell can make too sharp for a large ligand. Any other, and NH3, is raised by the layer's spreading pressure times its van der Waals footprint, and if it's volatile by at most its binding. Any attraction in DFT's layers is left out, unless single atoms gather into islands. A gas with a calculated vapour pressure counts as volatile above 1e-4 Pa, a sharp switch that can itself start or stop the growth. Only this cycle's own layers lend their curves, so another cycle on this face may crowd the same fragment differently. A molecule that may lie on top of the layer takes almost no room, so one that evaporates slowly can pile up past a layer. A metal complex's saddle is raised as its reactants are, and any other by the mean of its two sides. There are no hydrogen bonds between unlike species, so NH3 and H2O are hindered too much. In 5678 of our rev-vdW-DF2 calculations of a fragment or a saddle in a layer of another, made after this rule was chosen, the mean rise was 0.52 eV, and 0.80 eV by this rule, whose mean error was 0.50 eV (77% of the rises' mean size). 40% of those layers were of O, CO, Cl or F, and 75% on pure metals. A full layer can jam, since a step's products need their whole size in it, which can give a false lack of growth. Growth can be very sensitive to those sizes: making one residue 7% smaller cut one cycle's a hundredfold, and giving fragments that differ only in H their own sizes, in place of one, moved some onsets by over 200 K, in several functionals alike. The model also assumes that H crowds only H, that bare metal atoms crowd only each other, that a co-reactant's own O, N, halogen, Si, B, Al or Zn species crowd only each other (but for O beside a halide or oxide precursor), and that all the rest crowd each other. In DFT's layers those groups do crowd each other. The assumption stands in for a real layer's defects and for reactions on top of it, so the groups' amounts can add up to more than a real face holds. One further run has a single group. Where a layer was calculated in two cells, and its lone fragment binds more strongly in the wider one than in the narrower, that gain is left out, as is any smaller repulsion."}, "checks_against_measurements": ["This model missed our pass mark against published processes (70% of each outcome right, and temperatures within 50 K, better than guessing their median and 75% in order). So did an earlier version, whose cases guided its changes. It ran at its own doses, on flat faces, and is fitted to no case, but wasn't built blind to any. Growth counted, self-limited or not, at any temperature that the paper tried, unless one foreign solid stayed favoured. The figures are rev-vdW-DF2's. Its new cases are too few for a pass. Of 6 processes that grew the metal, it grew it in 3, but all of those are just old cases with one more dose. In 6 that grew an oxide or a nitride, it grew no metal, but nothing else either. For 7 precursors, its temperatures of decomposition were a mean 219 K from the published ones (42% of the absolute temperature; +162 K with its sign), or 120 K (23%; +40 K) if their carbon can become graphite, against 85 K for guessing their median. Many of the published ones are only upper bounds, and one is disputed. On the old cases, which are no test of the changes, it grew the metal in 19 of the 24 that did (RPBE in 4, and rev-vdW-DF2 in 2 if every adsorbate crowds every other), and wrongly in 3 of the 11 that didn't. It was off by 78 K (16%; +58 K) in 18 lowest reported temperatures of growth, against 47 K for guessing, and by 267 K (50%; +255 K) in 8 of decomposition, or 126 K (24%; +37 K) with graphite, against 86 K. Temperatures outside 50 to 650 °C count as those ends, and without graphite 9 of the 15 precursors didn't decompose below 650 °C. Most of the processes that grew the metal burn the ligands of Ru, Rh or Ir, and none confirms the model's growth from a chloride, or of a silicide or an aluminide.", "Against the tabulated enthalpies of 26 whole reactions of 12 precursors (halides, carbonyls and RuO₄), for each molecule of precursor, the mean absolute error was 1.57 eV (47% of the mean size) in rev-vdW-DF2, 1.59 (47%) in r²SCAN+rVV10, 1.94 (57%) in optB88-vdW and 1.76 (52%) in RPBE. Every one was too far uphill in every method, so the methods' spread doesn't show this error. VASP repeated three of them in all but RPBE, and was a further 0.05 to 0.36 eV uphill (2% to 13% of the error). In rev-vdW-DF2, 93 differences between them of over 0.3 eV (5.1 on average) were 15% off, and 95% had the right sign. So rev-vdW-DF2 missed our pass mark (0.5 eV and 15%). For 3 that burn two precursors' ligands, the mean absolute error was 5.53 eV (8.9% of the mean size) in rev-vdW-DF2, 4.46 (7.1%) in r²SCAN+rVV10, 5.67 (9.1%) in optB88-vdW and 4.88 (7.8%) in RPBE. So rev-vdW-DF2 missed our pass mark (the same).", "Against 15 barriers of small molecules on Ru, Rh, Ir and NiAl, derived from measurements (three are those of functionals that match molecular beams, one of them RPBE), the mean absolute error was 0.41 eV (46% of the mean size) in rev-vdW-DF2, 0.50 (55%) in r²SCAN+rVV10, 0.35 (39%) in optB88-vdW and 0.16 (18%) in RPBE. On average rev-vdW-DF2 put the 7 from the gas 0.56 eV (77%) too low, the 5 splittings on the surface 0.29 eV (31%) too low and the 3 recombinations 0.28 eV (22%) too high. In rev-vdW-DF2, 29 differences between them of over 0.2 eV (0.87 on average) were 58% off, and 86% had the right sign. So rev-vdW-DF2 missed our pass mark (0.2 eV and 25%, with differences under 50% off and 85% right in sign). RPBE met it. Trends between faces are barely tested. No measured case had a halogen, a precursor or a large ligand, or was on Mo or a silicide.", "Against 9 binding energies of H, O and small molecules on Ru, Rh and Ir, derived from measurements, the mean absolute error was 0.33 eV (29% of the mean size) in rev-vdW-DF2, 0.49 (43%) in r²SCAN+rVV10, 0.33 (29%) in optB88-vdW and 0.29 (25%) in RPBE. In rev-vdW-DF2, all of them were too strong. RPBE's error is mostly that of NH₃ and two alkanes, which it binds too weakly or not at all. In rev-vdW-DF2, 7 differences between them of over 0.2 eV (0.61 on average) were 25% off, and 100% had the right sign. So rev-vdW-DF2 missed our pass mark (0.2 eV and 25%, with differences under 50% off and 85% right in sign). Trends between faces are barely tested. No measured case had a halogen, a precursor or a large ligand, or was on Mo or a compound."], "this_network": {"fragments": 84, "steps": {"with a saddle": 112, "with no saddle on their lowest proposed path": 8, "with an estimated top": 3, "dropped, since a fragment of theirs falls apart by itself": 1}, "layers": 18}, "how_steps_are_given": "Each functional's list is the reaction energy and the barrier (electronic, in eV), and log10 of the rate constant per second at 200, 300 and 400 °C. All are for the bare face, and count from reactants that lie apart, so crowding changes them. A rate is the constant times each reactant's coverage, and a landing's is for one site at its dose's pressure. The bonds and the prefactor are rev-vdW-DF2's, and the prefactor goes with the electronic barrier at 300 °C. The lists of fastest steps rank only scissions, chosen transfers and desorption, and not additions or most other reverse steps, which may be faster.", "cycle": {"simulation": "rev-vdW-DF2's at 350 °C", "outcome": "self-limited growth, off the film's composition, with solid C favoured", "its last cycle's balance for each Ir atom, to two figures, without traces but with side reactions, which an endless supply of gas can make huge": "IrCp(CO)2(g) + 0.11 SiCl4(g) + 0.82 H2(g) → 0.11 Ir3Si(s) + 0.66 Ir(s) + 0.88 CpH(g) + 0.062 CH2CHCCH(g) + 0.055 CH3CHCH2(g) + 0.063 C2H4(g) + 2 CO(g) + 0.46 HCl(g)", "route": "One closed route along that cycle's net flows, for one unit of Ir. Others run beside it, so its net reaction needn't be the balance. On balance this route takes up no SiCl4.", "net": {"reaction": "IrCp(CO)2(g) + 1/2 H2(g) → Ir(s) + CpH(g) + 2 CO(g)", "electronic energy, and free energy at 200, 300 and 400 °C with each gas at 1 bar, in eV": {"rev-vdW-DF2": [1.17, 0.04, -0.18, -0.4], "r²SCAN+rVV10": [1.28, 0.16, -0.07, -0.29], "optB88-vdW": [1.11, -0.01, -0.24, -0.46], "RPBE": [1.24, 0.11, -0.11, -0.33]}, "agreement": "The functionals agree on the sign at 300 °C, where they differ by up to 0.17 eV, or 113% of its mean size.", "by_other_methods": {"about": "Enthalpy at 298 K, partly from measurement. The gases and the solid's free atoms are in each method, in Gaussians, with rev-vdW-DF2's vibrations. The atoms condense by their elements' measured enthalpies of sublimation (CRC Handbook, 2000), and a compound forms from its elements in rev-vdW-DF2. It has no spin–orbit coupling, whose lowering of a heavy atom would put deposition further downhill. No rate or simulation uses it. Against the tabulated enthalpies of 12 reductions of gaseous halides and oxides by H₂, the mean absolute error was 0.46 eV (20% of the mean size) in ωB97M-V, 0.55 (23%) in ωB97M(2) and 0.35 (15%) in CCSD(T). So ωB97M-V missed our pass mark (0.5 eV and 15%). On the 26 reactions by which the slabs' methods were checked, the mean absolute error was 0.72 eV (21% of the mean size) in ωB97M-V, 0.85 (25%) in ωB97M(2) and 0.32 (9.4%) in CCSD(T). On the 3 that burn ligands, the mean absolute error was 1.68 eV (2.7% of the mean size) in ωB97M-V, 1.68 (2.7%) in ωB97M(2) and 0.32 (2.1%) in CCSD(T) (on the 1 that gave a value). No scored case had Rh or Ir.", "enthalpy_at_25_°C_eV": {"CCSD(T)": 0.96, "ωB97M-V": 0.71, "ωB97M(2)": 1.57}}}, "doses": [{"dose": "IrCp(CO)2", "sum": "IrCp(CO)2(g) → Ir(s) + 1/2 CpH(g) + 1/2 cyclo[CCHCHCHCH]* + 2 CO(g)", "steps": [{"step": "IrCp(CO)2(g) → IrCp(CO)2*", "rev-vdW-DF2": [-2.42, 0.0, 3.7, 3.6, 3.6], "r²SCAN+rVV10": [-3.06, 0.0, 3.7, 3.6, 3.6], "optB88-vdW": [-2.03, 0.0, 3.7, 3.6, 3.6], "RPBE": [-0.28, 0.0, -1.1, -1.5, -1.8]}, {"step": "IrCp(CO)2* → Ir(CO)2* + (Cp)*", "rev-vdW-DF2": [-0.82, 0.27, 12.1, 12.6, 13.0], "r²SCAN+rVV10": [-0.71, 0.46, 10.0, 10.9, 11.5], "optB88-vdW": [-1.1, 0.08, 13.0, 13.1, 13.1], "RPBE": [-1.32, 0.03, 13.0, 13.1, 13.1], "bonds_at_the_saddle": "Ir–C 2.60 Å", "log10_prefactor": 15.0}, {"step": "Ir(CO)2* → Ir(CO)* + CO*", "rev-vdW-DF2": [0.51, 1.22, -0.7, 1.5, 3.1], "r²SCAN+rVV10": [0.63, 1.43, -2.9, -0.3, 1.6], "optB88-vdW": [0.49, 1.14, 0.1, 2.2, 3.7], "RPBE": [0.55, 1.2, -0.5, 1.7, 3.2], "bonds_at_the_saddle": "Ir–C 3.02 Å", "log10_prefactor": 12.3}, {"step": "Ir(CO)* + (Cp)* → IrCp(CO)*", "rev-vdW-DF2": [0.11, 0.47, 7.5, 8.4, 9.0], "r²SCAN+rVV10": [0.15, 0.38, 8.5, 9.2, 9.6], "optB88-vdW": [0.21, 0.62, 5.9, 7.0, 7.8], "RPBE": [0.45, 0.65, 5.6, 6.8, 7.6], "bonds_at_the_saddle": "Ir–C 2.47 Å", "log10_prefactor": 12.5}, {"step": "IrCp(CO)* → Ir(Cp)* + CO*", "note": "Its lowest proposed path had no saddle. Any further barrier is the height of a pose on that path over the lowest one.", "rev-vdW-DF2": [-0.46, 0.0, 13.0, 13.1, 13.1], "r²SCAN+rVV10": [-0.66, 0.0, 13.0, 13.1, 13.1], "optB88-vdW": [-0.45, 0.0, 13.0, 13.1, 13.1], "RPBE": [-1.1, 0.0, 13.0, 13.1, 13.1], "log10_prefactor": 13.1}, {"step": "Ir(Cp)* → Ir(cyclo[CCHCHCHCH])* + H*", "rev-vdW-DF2": [0.48, 1.57, -3.1, -0.4, 1.5], "r²SCAN+rVV10": [0.53, 1.74, -5.0, -2.0, 0.1], "optB88-vdW": [0.52, 1.59, -3.3, -0.6, 1.3], "RPBE": [0.98, 1.93, -7.0, -3.6, -1.3], "bonds_at_the_saddle": "C–H 1.49 Å", "log10_prefactor": 13.4}, {"step": "Ir(cyclo[CCHCHCHCH])* → Ir* + cyclo[CCHCHCHCH]*", "rev-vdW-DF2": [1.16, 1.57, -3.7, -0.8, 1.2], "r²SCAN+rVV10": [1.21, 1.79, -6.0, -2.7, -0.4], "optB88-vdW": [1.08, 1.45, -2.4, 0.3, 2.1], "RPBE": [1.18, 1.66, -4.6, -1.5, 0.6], "bonds_at_the_saddle": "Ir–C 2.97 Å", "log10_prefactor": 13.1}, {"step": "cyclo[CCHCHCHCH]* + H* → (Cp)*", "times": "1/2", "rev-vdW-DF2": [-0.3, 0.68, 6.0, 7.2, 8.0], "r²SCAN+rVV10": [-0.12, 1.02, 2.4, 4.3, 5.6], "optB88-vdW": [-0.42, 0.59, 7.0, 8.0, 8.8], "RPBE": [-0.39, 0.72, 5.5, 6.8, 7.8], "bonds_at_the_saddle": "C–H 1.54 Å", "log10_prefactor": 13.2}, {"step": "(Cp)* + H* → CpH*", "times": "1/2", "rev-vdW-DF2": [-0.41, 0.57, 7.0, 8.1, 8.8], "r²SCAN+rVV10": [-0.36, 0.68, 5.9, 7.1, 8.0], "optB88-vdW": [-0.42, 0.64, 6.4, 7.5, 8.3], "RPBE": [-0.34, 0.73, 5.4, 6.7, 7.6], "bonds_at_the_saddle": "C–H 1.60 Å", "log10_prefactor": 13.1}, {"step": "CpH* → CpH(g)", "times": "1/2", "rev-vdW-DF2": [1.88, 1.88, -0.7, 2.7, 5.0], "r²SCAN+rVV10": [2.28, 2.28, -4.9, -0.8, 2.0], "optB88-vdW": [1.73, 1.73, 0.9, 4.0, 6.1], "RPBE": [0.68, 0.68, 12.1, 13.1, 13.1], "log10_prefactor": 19.2}, {"step": "CO* → CO(g)", "times": "2", "rev-vdW-DF2": [1.51, 1.51, 0.9, 3.5, 5.4], "r²SCAN+rVV10": [1.62, 1.62, -0.3, 2.5, 4.5], "optB88-vdW": [1.44, 1.44, 1.6, 4.1, 5.9], "RPBE": [1.07, 1.07, 5.5, 7.3, 8.6], "log10_prefactor": 16.8}, {"step": "Ir* → Ir(s)", "reaction_energy_eV": {"rev-vdW-DF2": -1.2, "r²SCAN+rVV10": -1.33, "optB88-vdW": -1.1, "RPBE": -1.08}}]}, {"dose": "H2", "sum": "1/2 cyclo[CCHCHCHCH]* + 1/2 H2(g) → 1/2 CpH(g)", "steps": [{"step": "H2(g) → H2*", "times": "1/2", "rev-vdW-DF2": [-0.06, 0.0, 5.8, 5.7, 5.7], "r²SCAN+rVV10": [-0.07, 0.0, 5.8, 5.7, 5.7], "optB88-vdW": [-0.07, 0.0, 5.8, 5.7, 5.7], "RPBE": [0.02, 0.02, 5.8, 5.7, 5.7]}, {"step": "H2* → 2 H*", "times": "1/2", "rev-vdW-DF2": [-0.66, 0.42, 6.4, 7.2, 7.7], "r²SCAN+rVV10": [-0.99, 0.4, 6.6, 7.3, 7.8], "optB88-vdW": [-0.51, 0.43, 6.4, 7.1, 7.7], "RPBE": [-0.48, 0.53, 5.3, 6.2, 6.9], "bonds_at_the_saddle": "H–H 0.79 Å", "log10_prefactor": 10.9}, {"step": "cyclo[CCHCHCHCH]* + H* → (Cp)*", "times": "1/2", "values": "as above"}, {"step": "(Cp)* + H* → CpH*", "times": "1/2", "values": "as above"}, {"step": "CpH* → CpH(g)", "times": "1/2", "values": "as above"}]}]}, "competing_reactions": {"fastest_steps_of_each_reactant_and_ligand": {"IrCp(CO)2*": [{"step": "IrCp(CO)2* → Ir(CO)2* + (Cp)*", "values": "as above"}, {"step": "IrCp(CO)2* → IrCp(CO)* + CO*", "rev-vdW-DF2": [-0.2, 0.37, 10.7, 11.5, 12.0], "r²SCAN+rVV10": [0.07, 0.58, 8.3, 9.5, 10.4], "optB88-vdW": [-0.4, 0.0, 13.0, 13.1, 13.1], "RPBE": [-0.32, 0.0, 13.0, 13.1, 13.1], "bonds_at_the_saddle": "Ir–C 2.63 Å", "log10_prefactor": 14.7}, {"step": "IrCp(CO)2* → Ir(cyclo[CCHCHCHCH])(CO)2* + H*", "rev-vdW-DF2": [-0.31, 1.12, 4.7, 6.6, 8.0], "r²SCAN+rVV10": [-0.27, 1.37, 2.1, 4.5, 6.2], "optB88-vdW": [-0.41, 0.84, 7.7, 9.1, 10.1], "RPBE": [-0.57, 0.52, 11.1, 12.0, 12.5], "bonds_at_the_saddle": "C–H 1.45 Å", "log10_prefactor": 16.5}, {"step": "IrCp(CO)2* → IrCp(CO)2(g)", "rev-vdW-DF2": [2.42, 2.42, -5.2, -0.7, 2.5], "r²SCAN+rVV10": [3.06, 3.06, -11.9, -6.3, -2.3], "optB88-vdW": [2.03, 2.03, -1.0, 2.8, 5.4], "RPBE": [0.28, 0.28, 13.0, 13.1, 13.1], "log10_prefactor": 20.6}], "SiCl4*": [{"step": "SiCl4* → SiCl4(g)", "rev-vdW-DF2": [0.44, 0.44, 11.6, 12.3, 12.7], "r²SCAN+rVV10": [0.52, 0.52, 10.7, 11.5, 12.0], "optB88-vdW": [0.55, 0.55, 10.5, 11.3, 11.8], "RPBE": [-0.28, 0.0, 13.0, 13.1, 13.1], "log10_prefactor": 16.1}, {"step": "SiCl4* → SiCl3* + Cl*", "rev-vdW-DF2": [-1.71, 0.79, 4.2, 5.7, 6.7], "r²SCAN+rVV10": [-1.91, 0.81, 3.9, 5.4, 6.5], "optB88-vdW": [-1.57, 0.88, 3.2, 4.8, 6.0], "RPBE": [-1.31, 1.1, 0.8, 2.9, 4.3], "bonds_at_the_saddle": "Si–Cl 2.16 Å", "log10_prefactor": 12.6}], "H2*": [{"step": "H2* → H2(g)", "rev-vdW-DF2": [0.06, 0.06, 11.8, 11.7, 11.6], "r²SCAN+rVV10": [0.07, 0.07, 11.6, 11.6, 11.5], "optB88-vdW": [0.07, 0.07, 11.7, 11.6, 11.6], "RPBE": [-0.02, 0.0, 12.6, 12.4, 12.2], "log10_prefactor": 12.2}, {"step": "H2* → 2 H*", "values": "as above"}], "(Cp)*": [{"step": "(Cp)* → cyclo[CCHCHCHCH]* + H*", "rev-vdW-DF2": [0.3, 0.99, 4.2, 5.8, 7.0], "r²SCAN+rVV10": [0.12, 1.14, 2.6, 4.5, 5.9], "optB88-vdW": [0.42, 1.01, 3.9, 5.6, 6.8], "RPBE": [0.39, 1.11, 2.9, 4.7, 6.1], "bonds_at_the_saddle": "C–H 1.54 Å", "log10_prefactor": 14.5}], "CO*": [{"step": "CO* → CO(g)", "values": "as above"}, {"step": "CO* → C* + O*", "rev-vdW-DF2": [1.82, 2.46, -13.0, -8.5, -5.4], "r²SCAN+rVV10": [1.65, 2.65, -15.1, -10.2, -6.8], "optB88-vdW": [1.86, 2.35, -11.9, -7.6, -4.6], "RPBE": [1.94, 2.48, -13.2, -8.7, -5.5], "bonds_at_the_saddle": "C–O 2.24 Å", "log10_prefactor": 13.1}]}, "the_precursor_alone": {"about": "One dose and purge of the precursor on the clean face at 400 °C, in rev-vdW-DF2's simulation.", "gases_given_off_less_taken_up_per_nm2": {"CO(g)": 21, "IrCp(CO)2(g)": -10, "CpH(g)": 4.6, "CH2CHCCH(g)": 1.8, "C2H2(g)": 0.65, "H2(g)": 0.044, "C2H4(g)": 0.0067}, "left_on_each_nm2": {"cyclo[CCHCHCHCH]*": 3.3, "C2*": 0.42, "CHCHCCH*": 0.3, "cyclo[CH(Si)CHCHCHCH]*": 0.22, "CHCHCHCCH*": 0.14, "Ir(cyclo[CCHCHCHCH])*": 0.056}, "one_of_its_routes": "1/2 IrSi(s) + IrCp(CO)2(g) → 1/2 Ir3Si(s) + 1/2 CpH(g) + 1/2 cyclo[CCHCHCHCH]* + 2 CO(g)", "steps": [{"step": "IrCp(CO)2(g) → IrCp(CO)2*", "values": "as above"}, {"step": "IrCp(CO)2* → Ir(CO)2* + (Cp)*", "values": "as above"}, {"step": "Ir(CO)2* → Ir(CO)* + CO*", "values": "as above"}, {"step": "Ir(CO)* + (Cp)* → IrCp(CO)*", "values": "as above"}, {"step": "IrCp(CO)* → Ir(Cp)* + CO*", "values": "as above"}, {"step": "Ir(Cp)* → Ir(cyclo[CCHCHCHCH])* + H*", "values": "as above"}, {"step": "Ir(cyclo[CCHCHCHCH])* → Ir* + cyclo[CCHCHCHCH]*", "values": "as above"}, {"step": "cyclo[CCHCHCHCH]* + H* → (Cp)*", "times": "1/2", "values": "as above"}, {"step": "(Cp)* + H* → CpH*", "times": "1/2", "values": "as above"}, {"step": "CpH* → CpH(g)", "times": "1/2", "values": "as above"}, {"step": "CO* → CO(g)", "times": "2", "values": "as above"}, {"step": "Ir* → Ir(s)", "values": "as above"}, {"step": "3/2 IrSi(s) → 1/2 Ir3Si(s) + Si*", "times": "1/3", "reaction_energy_eV": {"rev-vdW-DF2": 0.74, "r²SCAN+rVV10": 0.88, "optB88-vdW": 0.78, "RPBE": 0.75}}, {"step": "3 Ir(s) + Si* → Ir3Si(s)", "times": "1/3", "reaction_energy_eV": {"rev-vdW-DF2": -0.91, "r²SCAN+rVV10": -1.09, "optB88-vdW": -0.86, "RPBE": -0.95}}]}, "by_thermodynamics": {"about": "Each reactant's most favourable overall reaction by itself or with the film, whatever its rate, among the calculated solids and this network's gases, by rev-vdW-DF2's free energy at 300 °C.", "IrCp(CO)2": {"reaction": "2 IrSi(s) + IrCp(CO)2(g) → Ir3Si(s) + SiO2(s) + 23/4 C(s) + 5/4 CH4(g)", "electronic energy, and free energy at 200, 300 and 400 °C with each gas at 1 bar, in eV": {"rev-vdW-DF2": [-7.31, -6.77, -6.66, -6.54], "r²SCAN+rVV10": [-7.84, -7.29, -7.19, -7.07], "optB88-vdW": [-7.55, -7.01, -6.9, -6.78], "RPBE": [-5.24, -4.69, -4.59, -4.47]}, "agreement": "The functionals agree on the sign at 300 °C, where they differ by up to 2.60 eV, or 41% of its mean size."}, "SiCl4": "none", "H2": "none"}, "decomposition_in_the_gas": {"method": "Single points in Gaussian bases in our DFT code, on PBE0-D3(BJ) structures, for the single steps that a search with the learned potential OrbMol-v2 found likeliest. Saddles have transition-state theory's rates, and bonds that break without one a ceiling, from rejoining at every collision. The rates are for 10 Pa of the vapour in 100 Pa of N2, and are forward ones alone, so less is lost where the products rejoin. Surfaces, chains and routes of several steps aren't counted, and can be far faster. Against 5 measured rates of silanes' and aluminium alkyls' eliminations at high pressure, the rates were off by a mean factor of 18.1 in ωB97M-V, 19.8 in PBE0-D3(BJ) and 86.0 in r²SCAN-D4. As free-energy barriers, in ωB97M-V, 8 differences between them of over 0.2 eV (0.68 on average) were 29% off, and 100% had the right sign. So ωB97M-V missed our pass mark (tenfold, with differences under 50% off and 85% right in sign). No transition metal's rate was checked, nor the slowing at low pressure. These rates aren't in the simulation.", "IrCp(CO)2": {"fastest_at_400_°C": "IrCp(CO)2 → IrCp(CO) + CO", "doubts": ["Some of these results are doubtful; see the notes after them."], "log10 of a ceiling on the calculated channels' forward rate per second at 200, 300 and 400 °C": {"ωB97M-V": [-11.3, -6.1, -2.4], "PBE0-D3(BJ)": [-14.3, -8.5, -4.5], "r²SCAN-D4": [-14.4, -8.6, -4.6], "ωB97M(2)": [-14.0, -8.3, -4.4], "CCSD(T)": [-12.7, -7.2, -3.4]}, "notes_on_the_results": {"doubts": ["The fastest channel, IrCp(CO)2 → IrCp(CO) + CO, needs a change of spin, so its real rate may be lower by many powers of ten."]}}, "SiCl4": {"fastest_at_400_°C": "SiCl4 → SiCl3 + Cl", "log10 of a ceiling on the calculated channels' forward rate per second at 200, 300 and 400 °C": {"ωB97M-V": [-33.7, -25.2, -19.3], "PBE0-D3(BJ)": [-31.8, -23.6, -18.0], "r²SCAN-D4": [-31.6, -23.5, -17.9], "ωB97M(2)": [-33.3, -24.9, -19.1], "CCSD(T)": [-32.7, -24.4, -18.6]}}, "H2": {"fastest_at_400_°C": "H2 → 2 H", "log10 of a ceiling on the calculated channels' forward rate per second at 200, 300 and 400 °C": {"ωB97M-V": [-39.8, -31.6, -25.8], "PBE0-D3(BJ)": [-38.0, -30.1, -24.5], "r²SCAN-D4": [-39.4, -31.3, -25.6], "ωB97M(2)": [-39.8, -31.6, -25.8], "CCSD(T)": [-40.2, -31.9, -26.1]}}}}, "simulated_growth": {"about": "Simulated every 25 °C. Growth is the metal's atoms a nm² in the last cycle, and counts from 0.15. It's unlimited, as in chemical vapour deposition, if it's over 30 or if a dose of the precursor by itself still deposits over a quarter as much after 200 to 1,900 s of it, on the shared steps, which lack any traps or routes that this cycle's add. That deposit may then still be changing, by tenfold or more. What one reactant deposits otherwise is named at about that share, and etching is a net loss of the metal. Such rates assume an endless supply of gas. Self-limited growth needn't be saturated, since the cycle may clear the residues that stop a reactant by itself. A window is where growth is self-limited, the metal's share of the deposit is within 9 at.% of the film's, the precursor doesn't go on depositing with its residues, and no foreign solid is named. One is named only if it's favoured at the end of every dose (in unlimited growth, of the precursor's), among the elements and the incomplete set of compounds, nearly all binary, that were calculated. The face also has to hold over one atom a nm² of each of its foreign elements, even if only in whole ligands, so a solid may be favoured within a window too. Of several, the one that gains most for each of its atoms is named, though another may be more stable. Wherever growth passed those tests as self-limited, up to five cycles were also run with the precursor's dose 100 times as long, and likewise with that of any co-reactant with Al or Zn. The precursor's part of a deposit is its metal, and that co-reactant's is all the rest. Unless that part was then under 4.5 atoms a nm², or under 7.5 times the usual growth, whole runs followed with the dose 10 and 100 times as long, and one that swings gives its mean. A rise from one length to the next is steep if each usual dose's length adds over 0.15 atoms a nm², and over a quarter of the usual growth. Growth doesn't count as self-limited where that part passes 45 atoms a nm² (80 for the precursor on a metal, with a co-reactant of Si or B, or with one of Al or Zn where the precursor alone deposits under 0.15) with or after a steep rise, even if it then levels off. Where the hundredfold dose gave under 45, but over 13.5 and over 22.5 times the usual growth, a dose 1,000 times as long was run too, which counts only if its own rise is steep. All those runs start from the clean face, which a longer dose can poison sooner, so a rise can be missed. The amounts are given up to 400 °C, and not for the further runs. All four functionals put every checked deposition from a halide, a carbonyl or RuO4 too far uphill, by about half of its enthalpy's mean size, so a lack of growth, or etching, may be false even where they agree.", "doubt": "Any metal from the precursor by itself grows at this compound face's rates, though it would soon cover the face, so such growth may be false. As the precursor lands, a ligand already lets go of much of its hold on the metal, so its binding includes that, and its first barriers aren't those of the whole molecule. Whether a search finds such a form is partly chance, and can make similar precursors' binding differ by over 2 eV. The precursor's carbon has no sink in the model's main runs, so any that stays shuts the face, and limits the growth by assumption. A lack of deposition by the precursor alone, or a window's upper end, is therefore no sign that it's stable. In the other limit, if its carbon can also become graphite with no barrier, which may be too easy, the precursor alone first goes on depositing at 350 °C in rev-vdW-DF2. Only bare C atoms and chains become graphite, so any other fragments can jam the face, and delay that by over 100 K.", "rev-vdW-DF2": {"outcomes": {"50 to 250 °C": "no growth of IrSi", "275 °C": "self-limited growth, off the film's composition", "300 to 375 °C": "self-limited growth, off the film's composition, with solid C favoured", "400 to 425 °C": "self-limited growth, off the film's composition", "450 °C": "growth, off the film's composition; the deposit rises steeply with a longer dose of IrCp(CO)2, to several layers", "475 to 650 °C": "unlimited growth, off the film's composition, with solid C favoured"}, "°C": [100, 150, 200, 250, 300, 350, 400], "Ir in a cycle": [0, 0, 0, 0.049, 3.0, 6.3, 8.8], "Si in a cycle": [0, 0, 0, 0.048, 0.31, 0.72, 0.82], "Ir from the precursor alone, with no sink for its carbon": [0, 0, 0.0075, 0.026, 0.0083, 0.082, 0.6], "Ir from the precursor alone, if its residues can form solids, and its carbon graphite, with no barrier": [0, 0, 0.0075, 0.026, 0.01, 0.3, 3.9], "atoms a nm² in a cycle with longer doses of IrCp(CO)2": {"275 °C": {"times as long": [1, 10, 100], "Ir": [0.66, 1.6, 8.4], "Si": [0.11, 0.13, 0.11]}, "400 °C": {"times as long": [1, 10, 100], "Ir": [8.8, 17, 70], "Si": [0.82, 0.82, 0.82]}}, "C left in broken ligands by its first dose": [11, 11, 10, 9.1, 7.4, 18, 21], "at_250_°C_where_the_cycles_give_no_growth": {"left_on_each_nm2": {"Ir(Cp)*": 2.9, "Cl*": 2.0, "H*": 0.25, "cyclo[CH(Si)CHCHCHCH]*": 0.18}, "most_limiting_step": "Ir(cyclo[CCHCHCHCH])* → Ir* + cyclo[CCHCHCHCH]*, in the dose and purge of SiCl4. Its barrier on the bare face is 1.57 eV. Made ten times faster both ways, it raises the growth a few cycles later from 0.049 to 0.44, the most of 11 tried that pile up no residue. Over the last 20 of 200 more cycles the mean growth is 0.51 with that haste, and 0.049 without. It makes a bare adatom, which real growth may not need."}}, "r²SCAN+rVV10": {"outcomes": {"50 to 325 °C": "no growth of IrSi", "350 °C": "self-limited growth", "375 to 500 °C": "self-limited growth, off the film's composition", "525 °C": "growth, off the film's composition; the deposit rises steeply with a longer dose of IrCp(CO)2, to several layers", "550 to 650 °C": "unlimited growth, off the film's composition, with solid C favoured"}, "°C": [100, 150, 200, 250, 300, 350, 400], "Ir in a cycle": [0, 0, 0, 0, 0.019, 0.15, 3.9], "Si in a cycle": [0, 0, 0, 0.007, 0.018, 0.15, 0.74], "Ir from the precursor alone, with no sink for its carbon": [0, 0, 0, 0.0099, 0.0091, 0.015, 0.0093], "Ir from the precursor alone, if its residues can form solids, and its carbon graphite, with no barrier": [0, 0, 0, 0.0099, 0.0091, 0.025, 0.44], "atoms a nm² in a cycle with longer doses of IrCp(CO)2": {"350 °C": {"times as long": [1, 10, 100], "Ir": [0.15, 0.41, 8.5], "Si": [0.15, 0.32, 0.33]}}, "C left in broken ligands by its first dose": [6.9, 7.6, 8.4, 9.2, 6.8, 4.7, 8.8], "at_325_°C_where_the_cycles_give_no_growth": {"left_on_each_nm2": {"Ir(Cp)*": 3.2, "cyclo[CH(SiCl)CHCHCHCH]*": 1.5, "cyclo[CH(Si)CHCHCHCH]*": 0.8, "H*": 0.79}, "most_limiting_step": "Ir(cyclo[CCHCHCHCH])* → Ir* + cyclo[CCHCHCHCH]*, in the dose and purge of SiCl4. Its barrier on the bare face is 1.79 eV. Made ten times faster both ways, it raises the growth a few cycles later from 0.016 to 0.12, the most of 18 tried that pile up no residue. Over the last 20 of 200 more cycles the mean growth is 0.13 with that haste, and 0.016 without. It makes a bare adatom, which real growth may not need."}}, "optB88-vdW": {"outcomes": {"50 to 225 °C": "no growth of IrSi", "250 °C": "self-limited growth, off the film's composition", "275 to 325 °C": "self-limited growth, off the film's composition, with solid C favoured", "350 to 375 °C": "self-limited growth, off the film's composition", "400 °C": "self-limited growth, off the film's composition, with solid C favoured", "425 °C": "self-limited growth, off the film's composition", "450 to 475 °C": "growth, off the film's composition; the deposit rises steeply with a longer dose of IrCp(CO)2, to several layers", "500 to 650 °C": "unlimited growth, off the film's composition, with solid C favoured"}, "°C": [100, 150, 200, 250, 300, 350, 400], "Ir in a cycle": [0, 0, 0, 0.67, 3.4, 7.3, 8.8], "Si in a cycle": [0, 0, 0, 0.035, 0.23, 0.78, 1.0], "Ir from the precursor alone, with no sink for its carbon": [0, 0, 0.011, 0.015, 0, 0.029], "Ir from the precursor alone, if its residues can form solids, and its carbon graphite, with no barrier": [0, 0, 0.011, 0.015, 0.005, 0.26, 2.2], "atoms a nm² in a cycle with longer doses of IrCp(CO)2": {"250 °C": {"times as long": [1, 10, 100], "Ir": [0.67, 1.3, 5.6], "Si": [0.035, 0.035, 0.036]}}, "C left in broken ligands by its first dose": [13, 13, 8.4, 2.8, 7.9, 19, 18], "at_225_°C_where_the_cycles_give_no_growth": {"left_on_each_nm2": {"Cl*": 3.6, "Ir(Cp)*": 3.1, "H*": 0.17, "cyclo[CH(Si)CHCHCHCH]*": 0.081}, "most_limiting_step": "Ir(cyclo[CCHCHCHCH])* → Ir* + cyclo[CCHCHCHCH]*, in the dose and purge of SiCl4. Its barrier on the bare face is 1.45 eV. Made ten times faster both ways, it raises the growth a few cycles later from 0.053 to 0.2, the most of 16 tried that pile up no residue. Over the last 20 of 200 more cycles the mean growth is 0.2 with that haste, and 0.053 without. It makes a bare adatom, which real growth may not need."}}, "RPBE": {"outcomes": {"50 to 300 °C": "no growth of IrSi", "325 to 375 °C": "no growth of IrSi, with solid C favoured", "400 to 425 °C": "unlimited growth, off the film's composition, with solid C favoured", "450 to 650 °C": "unlimited growth, off the film's composition"}, "°C": [100, 150, 200, 250, 300, 350, 400], "Ir in a cycle": [0, 0, 0, 0, 0, 0.031, 0.22], "Si in a cycle": [0, 0, 0, 0, 0, 0, 0], "Ir from the precursor alone, with no sink for its carbon": [0, 0, 0, 0, 0, 0.018, 0.069], "Ir from the precursor alone, if its residues can form solids, and its carbon graphite, with no barrier": [0, 0, 0, 0, 0, 0.014, 0.045], "still_changing_in_the_last_cycle": "375 °C", "C left in broken ligands by its first dose": [1.3, 1.0, 0.59, 0.095, 0.054, 0.15, 0.35], "at_375_°C_where_the_cycles_give_no_growth": {"left_on_each_nm2": {"Ir(Cp)*": 0.54}}}, "rev-vdW-DF2, if every adsorbate crowds every other": {"50 to 75 °C": "no growth of IrSi", "100 °C": "no growth of IrSi, with solid C favoured", "125 °C": "no growth of IrSi", "150 to 175 °C": "no growth of IrSi, with solid C favoured", "200 to 250 °C": "no growth of IrSi", "275 °C": "no growth of IrSi, with solid C favoured", "300 to 375 °C": "self-limited growth, off the film's composition, with solid C favoured", "400 to 425 °C": "self-limited growth, off the film's composition", "450 to 475 °C": "growth, off the film's composition; the deposit rises steeply with a longer dose of IrCp(CO)2, to several layers", "500 to 650 °C": "unlimited growth, off the film's composition, with solid C favoured"}, "rev-vdW-DF2, if a metal atom can join or leave the film with one halogen, as at a kink": {"50 to 250 °C": "no growth of IrSi", "275 °C": "self-limited growth, off the film's composition", "300 to 375 °C": "self-limited growth, off the film's composition, with solid C favoured", "400 to 425 °C": "self-limited growth, off the film's composition", "450 °C": "growth, off the film's composition; the deposit rises steeply with a longer dose of IrCp(CO)2, to several layers", "475 to 650 °C": "unlimited growth, off the film's composition, with solid C favoured"}}, "one_simulated_cycle": {"about": "Cycle 42 of rev-vdW-DF2's simulation at 350 °C, on each nm². Only the largest amounts are given.", "doses": [{"dose": "IrCp(CO)2", "gases_given_off_less_taken_up": {"CO(g)": 13, "IrCp(CO)2(g)": -6.3, "CpH(g)": 3.0, "CH2CHCCH(g)": 0.38, "C2H2(g)": 0.094}, "left_after_its_purge": {"cyclo[CCHCHCHCH]*": 2.9, "Ir(cyclo[CCHCHCHCH])*": 0.28, "CHCHCCH*": 0.19, "CHCHCHCCH*": 0.099, "Cl*": 0.084, "CHCHCH*": 0.073}, "change_in_solids": {"Ir(s)": 6.1, "Ir3Si(s)": -0.026}}, {"dose": "SiCl4", "gases_given_off_less_taken_up": {"SiCl4(g)": -0.72, "CpH(g)": 0.049, "C2H2(g)": 0.036, "CH2CHCCH(g)": 0.0089}, "left_after_its_purge": {"Cl*": 3.0, "cyclo[CCHCHCHCH]*": 2.6, "CHCHCCH*": 0.35, "Ir(cyclo[CCHCHCHCH])*": 0.28, "CHCHCHCCH*": 0.092, "C2*": 0.081}, "change_in_solids": {"Ir(s)": -2.2, "Ir3Si(s)": 0.72}}, {"dose": "H2", "gases_given_off_less_taken_up": {"H2(g)": -5.2, "HCl(g)": 2.9, "CpH(g)": 2.5, "C2H4(g)": 0.39, "CH3CHCH2(g)": 0.35, "CH4(g)": 0.011}, "left_after_its_purge": {"CHCHCCH*": 0.36, "cyclo[CCHCHCHCH]*": 0.12, "Cl*": 0.084, "CHCHCH*": 0.052}, "change_in_solids": {"Ir(s)": 0.26}}]}, "simulated_window_up_to_400_°C": {"rev-vdW-DF2": "none", "r²SCAN+rVV10": "350 °C", "optB88-vdW": "none", "RPBE": "none", "agreement": "The functionals disagree on whether there is one.", "rev-vdW-DF2, if every adsorbate crowds every other": "none", "rev-vdW-DF2, if a metal atom can join or leave the film with one halogen, as at a kink": "none", "what the precursor's own deposition leaves of each window if its carbon can also become graphite with no barrier": {"r²SCAN+rVV10": "350 °C"}, "self-limited growth, without the window's other conditions": {"rev-vdW-DF2": "275 to 400 °C", "r²SCAN+rVV10": "350 to 400 °C", "optB88-vdW": "250 to 400 °C", "RPBE": "none"}}}